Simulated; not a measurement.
{"fragment": "RuO3(OH)", "formula": "RuHO4", "face": "CsCl-type RuSi(110)", "about": "Part of a network of reactions for the thermal atomic layer deposition of RuSi on itself. The slab was cut from the crystal at rev-vdW-DF2's lattice (a = 2.931 Å), and is 6.3 Å thick, with its lowest 50% of atoms held and Ru and Si outermost. In rev-vdW-DF2 it had the lowest surface energy of 8 endings of 5 low-index faces that aren't polar, each in its smallest cell, at chemical potentials midway between those of the film's equilibria with its two neighbouring solids. In rev-vdW-DF2's tests of this slab with Cl, CO and an adatom, a finer k-mesh than the energies' moved an energy of adsorption by up to 0.03 eV (1.5%), a wider cell (where the site was the same) by 0.02 eV (1.1%), and more held layers by 0.04 eV (2.2%), where the percentages are of those energies' mean size. The film is taken to be this form of the crystal, though it may grow in another, or be amorphous.", "method": "Plane-wave PAW DFT. rev-vdW-DF2 made the structures and vibrations, from starts that learned potentials proposed, and r²SCAN+rVV10, optB88-vdW and RPBE are single points on those structures. optB88-vdW is close kin to rev-vdW-DF2, so their agreement shows little, and RPBE has no dispersion, so it binds large fragments too weakly. A star marks what is adsorbed. Each fragment is alone in its cell on a clean face, where a film that grows is crowded and rough. Energies are electronic, with no zero-point energy unless they say so. The slab is Ru32Si32, with its lowest 32 atoms held, in a cell of 0.97 nm² by 22.5 Å, with a dipole correction. Its k-mesh is 2×2 shifted for structures and 3×3 for energies, which are extrapolated from a Gaussian smearing of 0.2 eV. Each energy had a search for lower electronic states. rev-vdW-DF2's also tested for a magnet, and the other methods have spin only where it found one. Free molecules and solids were relaxed in rev-vdW-DF2 too, in cells and meshes of their own, and each method has one cutoff for them and the slab. Atoms count as bonded within 1.22 times the sum of their covalent radii plus 0.1 Å, and hollows of different stacking aren't told apart. Wavenumbers are with the slab held still, so by the reduced mass the stretch of a bond to one of its atoms is too low, by up to about half where that atom is much the lighter.", "search": "The learned potential PET-MAD relaxed 112 starts, which were made by docking it at random sites. It then tried 96 changes to the lowest. Another learned potential relaxed 144 more starts. DFT relaxed 5 of the proposed structures.", "known_errors": ["Against 9 binding energies of H, O and small molecules on Ru, Rh and Ir, derived from measurements, the mean absolute error was 0.33 eV (29% of the mean size) in rev-vdW-DF2, 0.49 (43%) in r²SCAN+rVV10, 0.33 (29%) in optB88-vdW and 0.29 (25%) in RPBE. In rev-vdW-DF2, all of them were too strong. RPBE's error is mostly that of NH₃ and two alkanes, which it binds too weakly or not at all. In rev-vdW-DF2, 7 differences between them of over 0.2 eV (0.61 on average) were 25% off, and 100% had the right sign. So rev-vdW-DF2 missed our pass mark (0.2 eV and 25%, with differences under 50% off and 85% right in sign). Trends between faces are barely tested. No measured case had a halogen, a precursor or a large ligand, or was on Mo or a compound.", "In all 26 whole reactions that were checked against tabulated enthalpies (of metal halides, carbonyls and RuO₄), all four methods put the way from the gaseous precursor to the film too far uphill, by a mean 1.6 to 1.9 eV a molecule (47% to 57% of the mean size). Their spread doesn't show this error, and how it's shared among the steps is unknown.", "A random 75 early fragments were searched again, about three times as hard and from another seed. In rev-vdW-DF2 that found a state over 0.1 eV lower (3% of a mean formation energy) in 6 of them, by at most 0.8 eV. The larger ones among them had had about 50 to 65 starts on PET-MAD, where later ones have 112."], "first_starts_that_became_something_else_on_PET-MAD": {"RuO2(OH)* + O*": 31, "RuO3* + OH*": 11, "RuO2* + OH* + O*": 4, "RuO(OH)* + 2 O*": 2, "others": 1}, "formation_energy_eV": {"reaction": "Ru(solid) + 4 H2O(g) → RuO3(OH)* + 3.5 H2(g)", "rev-vdW-DF2": 0.99, "r²SCAN+rVV10": 1.02, "optB88-vdW": 0.2, "RPBE": 2.17, "range": "1.97 eV, 180% of their mean size (0.82 eV without RPBE)", "signs": "agree"}, "in_rev-vdW-DF2": {"bonded": "Ru to 1 Ru and 3 Si; O to 1 Si (×4)", "bonds_to_the_slab_Å": {"Ru1–Ru(s)": [2.42], "Ru1–Si(s)": [2.92, 2.95, 2.95], "O2–Si(s)": [1.78], "O4–Si(s)": [1.67], "O5–Si(s)": [1.68], "O6–Si(s)": [1.69]}, "own_bonds_Å": {"Ru1–O2": 2.18, "O2–H3": 0.98, "Ru1–O4": 1.99, "Ru1–O5": 1.97, "Ru1–O6": 1.94}, "bader_charge_e": -3.26, "bader_charges_e": {"Ru1": 1.22, "O2": -1.3, "H3": 0.58, "O4": -1.28, "O5": -1.25, "O6": -1.22}, "work_function_eV": {"clean": 5.14, "with_it": 5.34}, "d_band_centre_of_the_bonded_atoms_when_clean_eV": -1.33, "moment_of_the_cell_μB": 0.76, "largest_move_of_a_slab_atom_Å": 0.62, "poses_and_their_eV_above_it_on_the_structures_mesh": [["Ru to 1 Ru and 3 Si; O to 1 Si (×4)", 0.0], ["Ru to 1 Ru and 3 Si; O to 1 Si (×4)", 0.07]], "structure_Å": "Ru1 0.00 0.00 2.12; O2 -0.41 2.14 2.17; H3 -1.04 2.42 2.86; O4 -1.99 -0.12 2.17; O5 1.94 0.37 2.16; O6 0.30 -1.91 2.01; Si(s) 2.48 0.16 0.59; Si(s) -2.54 0.19 0.62; Si(s) 0.88 -2.29 0.47; Ru(s) 0.00 0.21 -0.29; Si(s) -0.83 2.49 0.47"}, "run_times": ["a search for a fragment's poses with the learned potential PET-MAD (70 atoms): 483 s on 16 vCPUs (AMD EPYC).", "relaxations with a learned potential, and not DFT (70 atoms): 25 s on one shared H100.", "rev-vdW-DF2 relaxation of a slab, 6 runs (64 to 70 atoms): 22 to 356 s each on 16 vCPUs (AMD EPYC).", "rev-vdW-DF2 single point on a slab, with a search for lower electronic states, 3 runs (64 to 70 atoms): 13 to 267 s each on 16 vCPUs (AMD EPYC).", "r²SCAN+rVV10 single point on a slab, with a search for lower electronic states, 2 runs (64 to 70 atoms): 57 to 564 s each on 16 vCPUs (AMD EPYC).", "optB88-vdW single point on a slab, with a search for lower electronic states, 2 runs (64 to 70 atoms): 25 to 240 s each on 16 vCPUs (AMD EPYC).", "RPBE single point on a slab, with a search for lower electronic states, 2 runs (64 to 70 atoms): 15 to 188 s each on 16 vCPUs (AMD EPYC).", "rev-vdW-DF2 force constants of an adsorbate by finite differences in the DFT code (70 atoms): 813 s on 16 vCPUs (AMD EPYC)."]}